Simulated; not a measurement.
{"formula": "NaF", "space_group": "Fm-3m", "property": "the electronic and static permittivities, Born charges and optical vibrations at Γ", "method": {"name": "the dielectric response, starting from the crystal as relaxed in HSE06", "program": "our DFT code", "run_in": "HSE06", "as_run": ["Our DFT code calculated the response to a field and the vibrations at Γ by perturbation theory in HSE06, for the relaxed crystal."], "by_quantity": ["birefringence: HSE06, of the electrons alone, at long wavelengths; in size", "refractive index: HSE06, of the electrons alone, at long wavelengths"], "in_general": "Perturbation theory gives the electronic permittivity and, except in most magnets, the Born charges. Where it can't take the ground state's functional, another stands in. Harmonic vibrations give the ions' part. Against measurements, r²SCAN's electronic permittivity was typically 5% off (HSE06's 2%), at worst 31% high or 66% low, and the top frequency 3%. Across 120 crystals, r²SCAN's static permittivity was typically 4% off below 20, and 21% above. Our DFT code gives the electrons' response and force constants. A repeat uses VASP. Our own scripts take slopes where runs give only forces or Berry phases, impose symmetry and sum rules, find the modes, and apply Gonze and Lee's formulas."}, "notes": ["Our DFT code calculated the response to a field and the vibrations at Γ by perturbation theory in HSE06, for the relaxed crystal."], "structure": {"cell": {"a": 4.637}, "sites": [["Na", "4a", 0, 0, 0], ["F", "4b", 0.5, 0.5, 0.5]], "relaxed_in": "HSE06", "starting_structure": "a measured one from the Crystallography Open Database"}, "values": {"electronic_permittivity": 1.77, "static_permittivity": 5.2, "refractive_index": 1.329, "birefringence": 0, "lowest_optical_vibration_at_Γ_in_cm⁻¹": 238, "highest_vibration_at_Γ_without_the_longitudinal_shift_in_cm⁻¹": 238, "highest_vibration_at_Γ_with_the_longitudinal_shift_in_cm⁻¹": 410}, "notes_on_the_results": {"notes": ["Electronic permittivity ε∞, with the ions held: 1.77. Well below the gap and above the vibrations, the mean gives a refractive index of 1.329.", "Born charges in e, as means over directions: Na +1.02, F −1.02.", "Static permittivity, with the ions free and the cell held: 5.23. The ions' part comes from the vibration at 238 cm⁻¹, whose kinetic energy is 55% F and 45% Na.", "Optical vibrations at Γ, without the longitudinal shift, in cm⁻¹: 238* (×3). Those marked * are infrared-active. With the field that a long polar wave brings, the highest frequency in any direction is 410 cm⁻¹."]}, "run_times": {"this_calculation": ["Our DFT code, HSE06 DFPT Γ-point phonons with their ground state (2 atoms, 7×7×7 k-mesh): 9 s on 16 vCPUs (Intel Xeon).", "Our DFT code, HSE06 single point (2 atoms, 5×5×5 k-mesh): 2 s on 16 vCPUs (Intel Xeon).", "Our DFT code, HSE06 DFPT permittivity and Born charges with their ground state (2 atoms, 5×5×5 k-mesh): 3 s on 16 vCPUs (Intel Xeon).", "Together these used 3.7 vCPU-minutes."]}}